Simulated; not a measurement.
{"formula": "La6IrGa2", "space_group": "Amm2", "property": "plasma frequency and Fermi velocity", "method": {"name": "r²SCAN", "program": "The DFT code and BoltzTraP2 26.3.1", "known_error": "In our tests on 28 metals, its plasma frequencies missed the measured ones by 13% in the median and were mostly too high, most of all in the magnets Fe and FeSn, at 1.7 and 2.6 times the measured."}, "notes": ["BoltzTraP2 interpolated the bands from 354 irreducible k-points. The sums over the Fermi surface are at 300 K, without spin–orbit coupling. The plasma frequency is Drude's, unscreened. All electrons are taken to have one mean free path λ, which isn't calculated. Correlations that make electrons heavier are left out."], "structure": {"cell": {"a": 4.568, "b": 14.514, "c": 7.963}, "sites": [["La", "2a", 0, 0, 0], ["La", "2b", 0.5, 0, 0.3632], ["La", "4d", 0, 0.2103, 0.3857], ["La", "4e", 0.5, 0.1281, 0.7171], ["Ir", "2a", 0, 0, 0.6214], ["Ga", "4e", 0.5, 0.164, 0.0985]], "relaxed_in": "r²SCAN", "starting_structure": "a calculated one from the Alexandria database"}, "values": {"plasma_frequency_eV": 2.15, "rms_fermi_velocity_1e5_m_per_s": 2.63, "resistivity_times_mean_free_path_1e-16_ohm_m2": 30.3, "lowest_plasma_frequency_eV": 1.89, "highest_plasma_frequency_eV": 2.32, "resistivity_times_mean_free_path_along_best_axis_1e-16_ohm_m2": 26.9, "resistivity_times_mean_free_path_along_worst_axis_1e-16_ohm_m2": 37.9}, "ground_state": {"method": "r²SCAN", "program": "dft", "energy_above_hull_meV_per_atom": 29, "magnetic_order": "none"}, "notes_on_the_results": {"notes": ["The plasma frequency is 2.32 eV along c, 2.23 along a and 1.89 along b, with a root mean square of 2.15. On their own k-mesh, these sums have 0.75 states per eV and atom at the Fermi level.", "The resistivity times λ is 26.9 × 10⁻¹⁶ Ω m² along c, 28.3 along a and 37.9 along b, with a harmonic mean of 30.3."]}, "run_times": {"this_property": ["r²SCAN single point with band energies (9 atoms, 180 k-points, bands at 60 k-points): 43 s on 4 vCPUs (AMD EPYC).", "r²SCAN single point with band energies, 4 runs (9 atoms, 180 k-points): from 18 s (bands at 138 k-points) to 44 s (bands at 320 k-points) on 16 vCPUs (AMD EPYC), summing to 2.1 min.", "BoltzTraP2, band interpolation and Boltzmann transport, 3 runs (9 atoms, 7 bands): from 3 s (60 irreducible k-points) to 4 s (354 irreducible k-points) on 4 vCPUs (AMD EPYC), summing to 10 s.", "Together these used 37 vCPU-minutes."]}}